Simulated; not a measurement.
{"material": "amorphous Ge₁₄Sb₁₀As₆Te₇₀", "family": "selector and phase-change alloys", "design": {"base": "Te", "second": "Ge", "second_percent": 14, "third": "As", "third_percent": 6, "fourth": "Sb", "fourth_percent": 10}, "nominal_atomic_percent": {"As": 6.0, "Ge": 14.0, "Sb": 10.0, "Te": 70.0}, "method": "One cell of this glass, which learned potentials quenched from the melt and DFT then relaxed. One cell's values scatter about the glass's. The melts were cooled under a load, which was chosen to bring six trial glasses near their measured densities. So fast a quench leaves more disorder than a real glass has, and the composition may really crystallise or unmix. The cells were relaxed in r²SCAN+rVV10 at one k-point, without spin, first by VASP and then more tightly by our DFT code, which moved this cell's atoms by up to 0.44 Å. The density, the neighbours, the spectrum and HSE06's levels are our DFT code's, of the cells as it left them. The moduli, the formation energy and any dielectric constant are VASP's, of the cells as VASP had left them. A cell counts as relaxed if no force is over 0.15 eV/Å. A learned potential proposes how the ions follow a strain or a field, and directions in which it slides are pinned. That can leave one cell's modulus a fifth too high. The moduli are Voigt's averages, an upper bound. Neighbours are counted within 0.4 Å of the sum of their covalent radii but not across four-membered rings, and their means are over the atoms. The mean bond length averages each kind of bond's median. The formation energy is from the elements' crystals and molecules, whose runs had their own cutoff and k-meshes, with no correction. The electrons' responses are plain r²SCAN's. The spectrum is our DFT code's, of independent electrons on a 2×2×2 mesh, with the empty bands raised by HSE06's shift. Tauc's line is fitted where α is 100,000 to 400,000 per cm. The index is at 1550 nm, from that spectrum alone. The index leaves out the defects' absorption, below the Tauc gap or under 0.25 eV in r²SCAN. From that cut up to the foot of the range of Tauc's fit, or to 0.2 eV above the cut if that is higher, ε₂ is capped by a curve of Tauc's form, (1 − cut/E)², which is scaled to meet the spectrum there, so that ε₂ falls to zero with no step. That shape is a choice. The cut, and the share of ε₂ that the cap keeps, are the whole glass's. A nearly gapless cell's index can be a fifth from the others'. In plain r²SCAN this cell's gap is 0.26 eV at Γ, but 0.05 eV on the spectrum's mesh, so a gap at Γ overstates its band gap.", "check_against_measurements": {"summary": "Against measurements on chalcogenide films and glasses, this method's mean error, and its root-mean-square error in a change, were: density 3% low and 4% (32 cases, and 1 with no value); Young's modulus 14% low and 20% (32 cases); index 7% high and 11% (18 cases); dielectric constant κ 4% high and 24% (8 cases, and 2 with no value); Tauc gap 22% low and 29% (27 cases). Over amorphous materials of all sorts, they were 1% high and 2% for 50 bond lengths, and 1% high and 13% for 53 coordination numbers. Between like materials the Tauc gap did no better than predicting no change. There were too few cases to judge dielectric constant κ. No formation energy or thermal conductivity was compared. The check didn't have the cap on the spectrum, or our DFT code's relaxation, spectra and levels, so the errors with those are untested.", "properties": {"density": {"bar": "met", "least_change_taken_as_resolved": "10%"}, "Young's modulus": {"bar": "missed, with an error in a change of 20%, against a bar of 13% and 44% for predicting no change", "least_change_taken_as_resolved": "22%"}, "refractive index": {"bar": "missed, with an error in a change of 11%, against a bar of 3.5% and 22% for predicting no change", "least_change_taken_as_resolved": "13%"}, "mean bond length": {"bar": "missed, with an error in a change of 2.7% among films, against a bar of 2% and 22% for predicting no change", "least_change_taken_as_resolved": "4%"}, "mean coordination number": {"bar": "missed, with an error in a change of 13% (15% among films), against a bar of 10% and 69% for predicting no change", "least_change_taken_as_resolved": "17%"}}, "failed": {"Tauc gap, between like materials": "an error in a change of 29%, against a bar of 9% and 24% for predicting no change"}}, "atoms_in_the_cell": {"As": 6, "Ge": 14, "Sb": 10, "Te": 70}, "density_g_per_cm3": 5.692, "youngs_modulus_gpa": null, "mean_coordination": 2.44, "mean_bond_length_angstrom": 2.742, "formation_energy_ev_per_atom": 0.054, "refractive_index": 4.878, "tauc_gap_ev": 0.547, "bulk_modulus_gpa": null, "shear_modulus_gpa": null, "hse06_gap_between_levels_at_gamma_ev": 0.388, "failures": ["It gave no response to a field. As VASP had left it, its gap in r²SCAN is under 0.25 eV, which is too narrow for a finite field."], "structure_from_the_learned_potential": {"cubic_cell_side_angstrom": 14.884, "positions_angstrom": {"As": [[7.653, 6.073, 6.328], [13.002, 13.756, 4.674], [8.933, 3.607, 13.241], [5.424, 3.688, 11.838], [3.26, 0.87, 13.53], [14.279, 10.535, 11.316]], "Ge": [[13.253, 3.167, 13.716], [11.637, 13.428, 8.353], [0.266, 4.139, 9.265], [6.51, 1.857, 7.656], [11.353, 9.375, 1.043], [11.067, 13.18, 1.586], [0.068, 11.747, 9.246], [5.068, 2.598, 4.416], [14.269, 7.833, 9.085], [0.801, 6.617, 12.574], [3.426, 11.247, 5.333], [6.588, 13.663, 5.079], [3.437, 12.056, 13.998], [11.658, 4.599, 7.983]], "Sb": [[0.603, 2.568, 1.761], [8.179, 11.508, 14.253], [11.388, 6.916, 4.027], [0.432, 7.733, 2.332], [0.195, 5.36, 5.756], [4.239, 6.458, 4.05], [9.141, 1.032, 9.906], [12.417, 14.035, 12.299], [6.671, 10.092, 6.518], [7.831, 7.604, 12.042]], "Te": [[9.77, 6.035, 10.717], [2.786, 9.836, 7.514], [4.604, 10.416, 12.183], [2.616, 4.127, 4.013], [12.267, 9.248, 10.268], [4.579, 13.244, 6.674], [1.502, 7.855, 4.978], [10.228, 9.946, 13.016], [7.476, 1.247, 5.268], [10.637, 14.615, 3.86], [9.768, 7.018, 1.325], [2.365, 0.372, 1.305], [2.719, 8.0, 14.195], [5.716, 7.445, 10.143], [11.627, 2.896, 3.739], [10.123, 13.025, 10.458], [0.931, 3.682, 13.902], [9.324, 3.315, 1.006], [12.362, 2.084, 11.528], [13.661, 7.483, 14.245], [2.312, 1.329, 7.553], [14.037, 14.159, 9.119], [12.776, 9.306, 3.507], [4.311, 3.246, 7.307], [2.655, 12.11, 9.184], [6.236, 9.379, 14.692], [10.302, 14.435, 14.244], [13.71, 2.904, 7.498], [4.437, 3.16, 14.23], [6.876, 11.751, 11.277], [9.372, 7.307, 8.221], [7.044, 5.432, 13.753], [3.919, 1.614, 10.679], [5.7, 13.261, 2.646], [1.449, 11.818, 3.737], [8.51, 12.183, 5.948], [14.501, 1.239, 4.395], [13.298, 5.133, 2.914], [10.649, 0.636, 7.257], [11.832, 5.402, 14.005], [14.762, 14.158, 14.101], [1.87, 5.772, 8.071], [2.042, 0.042, 5.107], [8.257, 0.887, 1.581], [6.659, 14.658, 9.184], [11.826, 11.39, 6.683], [1.908, 10.053, 1.428], [5.32, 10.159, 3.93], [6.567, 4.69, 3.632], [12.99, 1.52, 0.864], [8.043, 9.657, 9.521], [7.411, 8.22, 2.168], [5.191, 6.911, 6.843], [12.762, 6.81, 6.799], [8.658, 8.395, 5.347], [12.462, 11.355, 13.946], [13.555, 12.712, 2.322], [7.915, 3.656, 8.813], [2.664, 6.007, 1.316], [10.108, 3.872, 5.845], [1.661, 13.08, 12.233], [13.543, 5.618, 10.642], [14.51, 10.467, 7.014], [1.188, 2.26, 10.897], [5.389, 1.135, 1.959], [1.379, 8.815, 10.93], [9.448, 11.126, 2.062], [3.77, 5.676, 11.166], [7.687, 1.443, 12.584], [5.245, 14.049, 13.755]]}}, "structure_relaxed_by_dft": {"cubic_cell_side_angstrom": 15.02, "positions_angstrom": {"As": [[7.876, 6.34, 6.436], [13.108, 13.979, 4.54], [8.913, 3.855, 13.654], [5.539, 3.736, 11.93], [3.544, 0.744, 13.188], [14.591, 10.427, 11.522]], "Ge": [[13.245, 3.501, 13.8], [11.765, 13.718, 8.662], [0.516, 4.076, 9.331], [6.654, 1.695, 7.627], [11.568, 9.425, 0.815], [10.951, 13.324, 1.73], [0.052, 11.811, 9.482], [5.319, 3.007, 4.386], [14.582, 7.792, 9.032], [1.005, 6.695, 12.577], [3.486, 11.414, 5.328], [6.675, 13.733, 5.079], [3.565, 12.131, 14.185], [11.89, 4.723, 8.207]], "Sb": [[0.515, 2.599, 1.511], [8.142, 11.455, 14.551], [11.4, 7.031, 3.785], [0.498, 7.714, 2.364], [0.178, 5.324, 5.865], [4.245, 6.651, 4.181], [9.31, 1.474, 9.984], [12.184, 14.572, 12.665], [6.876, 10.326, 6.911], [7.787, 7.534, 12.208]], "Te": [[9.621, 5.834, 10.834], [2.743, 9.999, 7.438], [4.796, 10.35, 12.559], [2.822, 4.196, 4.097], [12.639, 8.967, 10.545], [4.641, 13.409, 6.677], [1.426, 7.896, 5.062], [10.165, 10.093, 13.062], [7.609, 1.185, 5.247], [10.661, 14.741, 3.96], [9.885, 6.867, 1.192], [1.983, 0.187, 0.887], [2.806, 7.921, 14.273], [5.659, 7.488, 10.307], [11.627, 3.087, 3.79], [10.278, 13.462, 10.86], [0.801, 3.888, 13.881], [9.091, 3.239, 1.21], [12.278, 2.35, 11.641], [14.075, 7.598, 14.31], [2.146, 1.159, 7.453], [14.147, 14.257, 9.586], [12.868, 9.374, 3.366], [4.329, 2.875, 7.263], [2.631, 12.194, 9.199], [6.285, 9.25, 14.932], [9.953, 14.495, 14.582], [13.906, 2.965, 7.618], [4.461, 3.031, 14.213], [6.708, 11.892, 11.262], [9.502, 7.324, 8.432], [6.829, 5.504, 13.949], [4.306, 1.451, 10.631], [5.672, 12.974, 2.739], [1.47, 11.876, 3.687], [8.679, 12.326, 5.961], [14.49, 1.273, 4.29], [13.363, 5.204, 2.918], [10.934, 0.76, 7.355], [11.992, 5.865, 13.94], [0.132, 13.93, 14.284], [2.047, 5.69, 8.018], [1.927, 0.082, 4.885], [7.702, 0.896, 1.532], [7.13, 14.778, 9.28], [11.758, 11.32, 7.572], [1.904, 10.109, 1.533], [5.461, 10.417, 3.909], [6.726, 5.167, 3.52], [12.972, 1.762, 0.729], [8.019, 9.896, 9.678], [7.524, 7.866, 2.328], [5.373, 7.057, 6.915], [12.961, 6.857, 6.862], [8.862, 8.715, 5.662], [12.393, 11.456, 13.981], [13.49, 12.895, 2.147], [7.798, 3.709, 8.806], [2.793, 6.06, 1.34], [10.287, 3.947, 6.05], [1.874, 13.072, 12.281], [13.922, 5.631, 10.661], [14.463, 10.774, 7.156], [1.526, 2.059, 10.715], [5.028, 1.308, 2.351], [1.639, 8.884, 10.991], [9.568, 11.018, 2.022], [3.775, 5.596, 11.133], [7.876, 1.715, 12.63], [5.42, 14.103, 13.898]]}}, "structure_as_vasp_had_left_it": {"cubic_cell_side_angstrom": 15.012, "positions_angstrom": {"As": [[7.865, 6.19, 6.456], [13.134, 13.938, 4.551], [8.88, 3.973, 13.573], [5.483, 3.797, 12.032], [3.456, 0.792, 13.25], [14.582, 10.468, 11.512]], "Ge": [[13.219, 3.468, 13.775], [11.704, 13.611, 8.603], [0.452, 4.079, 9.308], [6.563, 1.733, 7.739], [11.524, 9.441, 1.022], [11.014, 13.293, 1.676], [0.069, 11.792, 9.44], [5.204, 2.711, 4.447], [14.498, 7.829, 9.123], [0.993, 6.644, 12.609], [3.484, 11.399, 5.299], [6.661, 13.748, 5.105], [3.519, 12.178, 14.147], [11.877, 4.723, 8.188]], "Sb": [[0.507, 2.583, 1.554], [8.125, 11.513, 14.463], [11.487, 6.998, 4.011], [0.51, 7.758, 2.361], [0.21, 5.302, 5.783], [4.348, 6.461, 4.126], [9.254, 1.365, 10.049], [12.268, 14.367, 12.522], [6.758, 10.195, 6.533], [7.733, 7.664, 12.159]], "Te": [[9.586, 5.937, 10.863], [2.727, 9.976, 7.421], [4.699, 10.398, 12.495], [2.763, 4.078, 3.888], [12.56, 9.128, 10.493], [4.667, 13.322, 6.731], [1.533, 7.851, 5.034], [10.186, 10.04, 13.138], [7.564, 1.197, 5.356], [10.727, 14.785, 3.877], [9.89, 7.029, 1.36], [1.948, 0.136, 0.972], [2.761, 8.014, 14.228], [5.605, 7.575, 10.27], [11.704, 3.052, 3.786], [10.253, 13.269, 10.806], [0.797, 3.858, 13.889], [9.288, 3.45, 1.154], [12.315, 2.293, 11.595], [14.036, 7.578, 14.318], [2.184, 1.221, 7.468], [14.098, 14.209, 9.506], [12.875, 9.382, 3.532], [4.276, 3.033, 7.494], [2.646, 12.193, 9.191], [6.242, 9.339, 14.951], [10.1, 14.508, 14.498], [13.873, 2.957, 7.574], [4.36, 3.089, 14.294], [6.844, 11.798, 11.388], [9.461, 7.323, 8.395], [6.789, 5.587, 13.979], [4.225, 1.502, 10.731], [5.699, 13.391, 2.67], [1.53, 11.972, 3.645], [8.645, 12.253, 5.852], [14.551, 1.245, 4.305], [13.396, 5.236, 2.873], [10.823, 0.695, 7.403], [11.958, 5.828, 13.938], [0.072, 13.932, 14.316], [2.005, 5.69, 8.003], [2.078, 0.158, 4.868], [8.112, 1.029, 1.508], [7.008, 14.729, 9.323], [11.794, 11.326, 7.296], [1.928, 10.158, 1.496], [5.392, 10.292, 3.905], [6.677, 4.769, 3.626], [12.94, 1.779, 0.768], [8.024, 9.755, 9.698], [7.508, 8.136, 2.302], [5.375, 6.949, 6.92], [12.996, 6.857, 6.845], [8.857, 8.524, 5.522], [12.426, 11.442, 13.991], [13.527, 12.784, 2.195], [7.837, 3.681, 8.893], [2.803, 6.111, 1.326], [10.316, 3.956, 6.003], [1.805, 13.133, 12.26], [13.852, 5.611, 10.679], [14.544, 10.691, 7.122], [1.422, 2.036, 10.696], [5.3, 1.173, 2.107], [1.574, 8.836, 10.925], [9.525, 11.11, 2.061], [3.717, 5.626, 11.112], [7.807, 1.771, 12.718], [5.382, 14.152, 13.877]]}}, "notes_on_the_results": {"why_null": "Values of youngs_modulus_gpa, bulk_modulus_gpa and shear_modulus_gpa that aren't known to be sound are left out."}, "run_times": ["melt and quench on a learned NEP in LAMMPS, and an anneal on PET-MAD-S 1.6, 6 runs (100 atoms): 843 to 1,000 s each on 4 vCPUs (AMD EPYC).", "r²SCAN+rVV10 relaxation in our DFT code, 6 runs (100 atoms): 93 to 1,416 s each on 8 vCPUs (AMD EPYC, Intel Xeon).", "r²SCAN optical spectrum and HSE06 levels in our DFT code, 6 runs (100 atoms): 130 to 238 s each on 16 vCPUs (AMD EPYC, Intel Xeon)."]}